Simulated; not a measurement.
{"formula": "Au5Sn7", "space_group": "C2/m", "property": "Bader charges", "method": {"name": "r²SCAN, with Bader's analysis of the density", "program": "our DFT code", "known_error": "In our tests on over 100 crystals, our DFT code's and VASP's mean charges of an element differed by 0.01 e in the median, and by about 0.3 e at most, in perchlorates, where our DFT code's match a calculation with all the electrons."}, "notes": ["Sites are numbered by element in the order of the structure's list, and are given only where an element's atoms differ by 0.05 e or more.", "A Bader charge is not an oxidation state: in a salt it's usually smaller, and in an alloy it also counts how the atoms share the space.", "Our own script averages the atoms' charges, and gives any maximum of the density on a bond between two like atoms of a non-metal or metalloid to those atoms.", "Electrons between the atoms, as in an electride, count as an atom's unless the density has a maximum there.", "The values leave out spin–orbit coupling."], "values": {"mean_charges_e": {"Au": -0.89, "Sn": 0.63}, "charges_of_unlike_sites_e": {"Au1": -0.84, "Au2": -0.86, "Au3": -0.94, "Sn1": 0.69, "Sn2": 0.64, "Sn3": 0.62, "Sn4": 0.61}, "mean_basin_volumes_Å3": {"Au": 25.9, "Sn": 23.1}}, "structure": {"cell": {"a": 13.917, "b": 3.812, "c": 11.34, "beta": 104.47}, "sites": [["Au", "2a", 0, 0, 0], ["Au", "4i", 0.1164, 0, 0.4141], ["Au", "4i", 0.3047, 0, 0.1934], ["Sn", "2d", 0, 0.5, 0.5], ["Sn", "4i", 0.0457, 0, 0.7797], ["Sn", "4i", 0.2494, 0, 0.641], ["Sn", "4i", 0.3399, 0, 0.9517]], "relaxed_in": "r²SCAN", "starting_structure": "a calculated one from the Alexandria database"}, "ground_state": {"method": "r²SCAN", "program": "our DFT code", "energy_above_hull_meV_per_atom": 66, "magnetic_order": "none"}, "run_times": {"this_property": ["Our DFT code, r²SCAN single point with Bader charges (12 atoms, 400 k-points): 43 s on 16 vCPUs (Intel Xeon)."]}}